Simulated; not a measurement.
{"formula": "TbInO3", "space_group": "P6_3cm", "property": "electronic permittivity and Born charges", "method": {"name": "HSE06 perturbation theory, with the ions held, on the structure from r²SCAN", "program": "our DFT code", "known_error": "In our tests of HSE06 on 19 crystals without moments, the electronic permittivity was typically 2% from the measured one, and at worst 35% too low, but no tested crystal had 4f in the core."}, "notes": ["The indices and the reflectance, at normal incidence, hold well below the gap and above the vibrations, and the polarisability is by Clausius and Mossotti's relation. A single permittivity is a mean over directions, and the single index and the reflectance follow from the mean electronic permittivity. The principal indices are listed lowest first, and the birefringence is their spread.", "Tensors have x along a and y in the plane of a and b, and a Born tensor is that of the atom at its site's listed position, with a row for each direction of the field. An element's sites are numbered in the structure's order.", "The structure's stability wasn't tested in HSE06.", "The remaining notes are on the crystal's structure and ground state.", "Tb is calculated as trivalent, with its 4f electrons held in the core, so their moment and levels are left out. Its PAW file is pslibrary's, regenerated with an added f projector that was set by agreement with VASP.", "Tb's filled 4f level can really lie above the anions' bands, and narrow the gap greatly.", "The gap in r²SCAN is usually too narrow, unless a real 4f level lies inside it."], "caution": "The crystal's structure or ground state is in some doubt; see the notes after the results.", "structure": {"cell": {"a": 6.312, "c": 12.279}, "sites": [["Tb", "2a", 0, 0, 0], ["Tb", "4b", "1/3", "2/3", 0.0374], ["In", "6c", 0.3335, 0, 0.2712], ["O", "2a", 0, 0, 0.3027], ["O", "4b", "1/3", "2/3", 0.2429], ["O", "6c", 0.3053, 0, 0.1004], ["O", "6c", 0.3626, 0, 0.4402]], "relaxed_in": "r²SCAN", "starting_structure": "a measured one from the Crystallography Open Database"}, "values": {"electronic_permittivity": 3.84, "refractive_index": 1.96, "principal_refractive_indices": [1.949, 1.949, 1.978], "birefringence": 0.03, "reflectance_below_the_gap": 0.105, "electronic_polarisability_Å3_per_formula_unit": 8.19, "electronic_permittivity_tensor": [[3.8, 0, 0], [0, 3.8, 0], [0, 0, 3.91]], "born_charges_e": [{"site": "Tb1", "mean": 3.77, "tensor": [[3.9, 0, 0], [0, 3.9, 0], [0, 0, 3.51]]}, {"site": "Tb2", "mean": 3.78, "tensor": [[3.97, 0.06, 0], [-0.06, 3.97, 0], [0, 0, 3.42]]}, {"site": "In", "mean": 3.12, "tensor": [[2.92, 0, -0.17], [0, 2.93, 0], [-0.04, 0, 3.5]]}, {"site": "O1", "mean": -2.21, "tensor": [[-2.26, 0, 0], [0, -2.26, 0], [0, 0, -2.1]]}, {"site": "O2", "mean": -2.19, "tensor": [[-2.27, -0.01, 0], [0.01, -2.27, 0], [0, 0, -2.02]]}, {"site": "O3", "mean": -2.37, "tensor": [[-2.37, 0, -0.23], [0, -2.34, 0], [-0.16, 0, -2.41]]}, {"site": "O4", "mean": -2.33, "tensor": [[-2.21, 0, -0.2], [0, -2.28, 0], [-0.12, 0, -2.5]]}]}, "ground_state": {"method": "r²SCAN", "program": "our DFT code", "energy_above_hull_meV_per_atom": 0, "magnetic_order_without_4f_moments": "none"}, "notes_on_the_results": {"notes": ["The remaining notes are on the crystal's structure and ground state.", "Learned potentials relaxed some other structures of this formula and put them higher, and DFT didn't calculate them, so one may still be lower."]}, "run_times": {"this_property": ["Our DFT code, HSE06 single point (30 atoms, 18 k-points): 63 s on 16 vCPUs (AMD EPYC).", "Our DFT code, HSE06 DFPT permittivity and Born charges with their ground state (30 atoms, 18 k-points): 5.5 min on 32 vCPUs (Intel Xeon).", "Together these used 3.2 vCPU-hours."]}}